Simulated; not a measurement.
{"material": "RhTe on InGaAs₂(110)", "family": "metallic compounds on III–V and II–VI semiconductors", "design": {"semiconductor": "InGaAs2", "face": "(110)", "contact": "RhTe"}, "name": "RhTe on InGaAs₂(110)", "semiconductor": "InGaAs2", "semiconductor_face": "(110)", "contact": "RhTe", "contact_structure": "relaxed from COD 4124647", "contact_space_group": "P6_3/mmc", "spin": "none, so any magnetic order is left out", "terminating_element": null, "segregated_element": null, "method": "Periodic cells of alternating semiconductor and contact, each with two interfaces and its own orientation of the contact, which takes the strain. The learned potential PET-MAD chose each cell's endings and arrangement. Our DFT code then relaxed all but the semiconductor's middle in r²SCAN (PAW, 480 eV). A barrier joins r²SCAN's Fermi level to the bulk's HSE06 band edges through the electrostatic potential in that middle, with spin–orbit coupling in the valence edge. It and the interface energy are means of the cell's two interfaces. The interface energy is against the bulk semiconductor and the strained contact, whose strain energy is the learned potential's, at the chemical potentials given, which are in the middle of any range that is left free, and against the pure element for any added atoms. That with no reservoir has each cell at the potentials that favour it least, of those that the two crystals allow with the difference between the two mixed elements held as given. A relaxation has settled once its forces are under 0.12 eV/Å and the next step promises under 0.03 eV, or once they are under 0.35 eV/Å and two steps have gained under 0.03 eV.", "check_against_measurements": {"summary": "This method failed its comparison with measurements on such contacts. Against 47 published barriers of cleanly laid contacts on III–V crystals, nearly all pure metals and two on an antimony-covered face, it was 0.30 eV off (root mean square), and 0.19 eV too low on average. The difference between two contacts on one crystal was 0.22 eV off, which is worse than the 0.17 eV of predicting none, though the difference between two semiconductors under one metal did beat that. These compounds, the ordered alloys and interface energies are unchecked. So these values are this method's, and aren't known to be a real contact's.", "properties": {}}, "notes": ["arsenic's chemical potential is against its layers as r²SCAN relaxed them, which lie much further apart than in grey arsenic", "every interface is clean and at 0 K; the search lets the outer 3 to 4 Å of each crystal mix, which for a reactive metal can take up most or all of the contact, as that may be only 11 Å thick", "the search is short and can miss the lowest arrangement, and the barriers have no image lowering or band bending", "the k-mesh is shifted to leave out the zone's centre, so states at a band's very edge aren't sampled; a negative barrier means that the Fermi level lies in the band, and its size is rough", "VASP supplied the band edges' small steps from the k-mesh to the true extrema, and the spin–orbit shift", "the two mixed elements' chemical potentials differ as the energies of formation of InAs and GaAs do, or as nearly as the contact allows", "InGaAs₂ is an ordered crystal, which stands for the alloy with equal parts"], "caution": "Some of these results are doubtful; see the notes after them.", "electron_barrier_eV": 0.02, "hole_barrier_eV": 0.49, "hse06_band_gap_eV": 0.52, "interface_energy_J_per_m2": 0.41, "interface_energy_with_no_reservoir_J_per_m2": 0.59, "values_are": "means over the cells", "cells_without_a_result": 0, "barrier_standard_error_eV": 0.08, "barrier_standard_error_is": "from the 0.14 eV by which such a contact's cells usually scatter", "chemical_potentials_against_the_elements_eV": {"In": -0.36, "Ga": -0.49, "As": -0.36, "Rh": -0.34, "Te": -0.34}, "cells": [{"contact_face": "(10-10)", "contact_strains_percent": [3.8, 3.3], "area_angstrom2": 49.2, "formula": "As26Ga12In14Rh14Te14", "electron_barrier_eV": 0.05, "hole_barrier_eV": 0.47, "interface_energy_J_per_m2": 0.27, "rough_electron_barriers_at_the_semiconductors_upper_and_lower_faces_from_the_field_in_its_middle_eV": [-0.02, 0.11], "k_mesh": [4, 4, 1], "largest_force_eV_per_angstrom": 0.098, "relaxation_settled": true, "thickest_mixed_layer_angstrom": 0.0, "contact_atoms": 28, "contact_atoms_over_3.6_angstrom_from_the_semiconductors": 18, "structure_from_the_learned_potential": {"lattice_angstrom": [[4.154, 5.92, 0.0], [-4.154, 5.92, 0.0], [-0.012, -4.61, 39.471]], "species": ["Te", "Te", "Te", "Te", "Rh", "Rh", "Rh", "Rh", "In", "In", "As", "As", "As", "As", "Ga", "Ga", "As", "As", "In", "In", "Ga", "Ga", "As", "As", "As", "In", "As", "In", "Ga", "As", "Ga", "As", "As", "In", "As", "In", "Ga", "As", "Ga", "As", "As", "In", "As", "In", "Ga", "As", "Ga", "As", "As", "As", "In", "In", "Ga", "Ga", "As", "As", "As", "As", "In", "In", "Te", "Te", "Rh", "Rh", "Te", "Te", "Te", "Te", "Rh", "Rh", "Rh", "Rh", "Te", "Te", "Te", "Te", "Rh", "Rh", "Rh", "Rh"], "cartesian_positions_angstrom": [[-0.006, 1.938, -17.521], [0.021, 7.861, -17.521], [2.086, 4.855, -16.454], [-2.068, 4.873, -16.212], [-0.105, 0.387, -15.285], [0.12, 6.306, -15.284], [0.082, 3.38, -15.219], [-0.068, 9.297, -15.217], [-2.069, 7.734, -14.211], [2.086, 7.918, -14.151], [0.76, 4.853, -13.425], [-0.741, 10.774, -13.426], [-2.07, 7.18, -11.582], [2.083, 7.45, -11.475], [0.086, 5.972, -11.268], [-0.075, 11.894, -11.267], [0.058, 4.544, -9.288], [-0.048, 10.466, -9.289], [-2.072, 8.8, -9.457], [2.081, 8.971, -9.354], [-0.015, 11.853, -7.246], [0.02, 5.932, -7.246], [-2.074, 7.278, -7.299], [2.08, 7.318, -7.294], [0.0, 10.478, -5.193], [-2.077, 8.88, -5.193], [0.0, 4.557, -5.193], [-2.077, 2.96, -5.193], [-4.154, 5.92, -3.116], [-2.077, 7.283, -3.116], [0.0, 5.92, -3.116], [2.077, 7.283, -3.116], [0.0, 10.478, -1.038], [-2.077, 8.88, -1.038], [0.0, 4.557, -1.038], [-2.077, 2.96, -1.038], [-4.154, 5.92, 1.038], [-2.077, 7.283, 1.038], [0.0, 5.92, 1.038], [2.077, 7.283, 1.038], [0.0, 10.478, 3.116], [-2.077, 8.88, 3.116], [0.0, 4.557, 3.116], [-2.077, 2.96, 3.116], [-4.154, 5.92, 5.193], [-2.077, 7.283, 5.193], [0.0, 5.92, 5.193], [2.077, 7.283, 5.193], [0.012, 4.528, 7.229], [-0.018, 10.448, 7.23], [-2.081, 8.839, 7.305], [2.073, 8.859, 7.322], [0.079, 5.91, 9.243], [-0.085, 11.832, 9.244], [-2.08, 7.18, 9.371], [2.074, 7.372, 9.504], [0.116, 4.434, 11.247], [-0.127, 10.358, 11.248], [-2.082, 8.458, 11.685], [2.07, 8.924, 11.794], [-4.004, 6.314, 13.08], [-0.167, 6.31, 13.08], [2.068, 7.571, 14.102], [-2.084, 4.722, 14.348], [-0.122, 3.185, 15.204], [0.108, 9.105, 15.206], [-2.083, 6.168, 16.504], [2.072, 6.172, 16.409], [0.089, 7.648, 17.471], [-0.104, 1.728, 17.469], [0.058, 10.612, 17.503], [-0.066, 4.692, 17.503], [2.072, 9.099, 18.587], [-2.082, 9.188, 18.577], [-0.015, 12.115, 19.783], [0.009, 6.194, 19.784], [-2.084, 7.684, 20.827], [2.071, 7.667, 20.93], [2.075, 4.743, 20.89], [-2.078, 4.682, 20.822]]}, "structure_relaxed_in_r2scan": {"lattice_angstrom": [[4.154, 5.92, 0.0], [-4.154, 5.92, 0.0], [-0.013, -4.641, 39.447]], "species": ["Te", "Te", "Te", "Te", "Rh", "Rh", "Rh", "Rh", "In", "In", "As", "As", "As", "As", "Ga", "Ga", "As", "As", "In", "In", "Ga", "Ga", "As", "As", "As", "In", "As", "In", "Ga", "As", "Ga", "As", "As", "In", "As", "In", "Ga", "As", "Ga", "As", "As", "In", "As", "In", "Ga", "As", "Ga", "As", "As", "As", "In", "In", "Ga", "Ga", "As", "As", "As", "As", "In", "In", "Te", "Te", "Rh", "Rh", "Te", "Te", "Te", "Te", "Rh", "Rh", "Rh", "Rh", "Te", "Te", "Te", "Te", "Rh", "Rh", "Rh", "Rh"], "cartesian_positions_angstrom": [[-0.008, 1.947, -17.506], [0.014, 7.867, -17.506], [2.08, 4.856, -16.46], [-2.074, 4.873, -16.234], [-0.116, 0.398, -15.301], [0.122, 6.317, -15.302], [0.085, 3.356, -15.232], [-0.079, 9.276, -15.232], [-2.074, 7.703, -14.189], [2.08, 7.94, -14.133], [0.751, 4.852, -13.429], [-0.746, 10.773, -13.429], [-2.074, 7.152, -11.562], [2.08, 7.46, -11.454], [0.097, 5.962, -11.264], [-0.092, 11.882, -11.264], [0.061, 4.545, -9.274], [-0.057, 10.465, -9.274], [-2.075, 8.789, -9.458], [2.079, 8.978, -9.347], [-0.018, 11.854, -7.24], [0.021, 5.933, -7.24], [-2.076, 7.277, -7.3], [2.078, 7.323, -7.293], [0.0, 10.478, -5.193], [-2.077, 8.88, -5.193], [0.0, 4.557, -5.193], [-2.077, 2.96, -5.193], [-4.154, 5.92, -3.116], [-2.077, 7.283, -3.116], [0.0, 5.92, -3.116], [2.077, 7.283, -3.116], [0.0, 10.478, -1.038], [-2.077, 8.88, -1.038], [0.0, 4.557, -1.038], [-2.077, 2.96, -1.038], [-4.154, 5.92, 1.038], [-2.077, 7.283, 1.038], [0.0, 5.92, 1.038], [2.077, 7.283, 1.038], [0.0, 10.478, 3.116], [-2.077, 8.88, 3.116], [0.0, 4.557, 3.116], [-2.077, 2.96, 3.116], [-4.154, 5.92, 5.193], [-2.077, 7.283, 5.193], [0.0, 5.92, 5.193], [2.077, 7.283, 5.193], [0.004, 4.531, 7.224], [-0.009, 10.451, 7.224], [-2.08, 8.848, 7.296], [2.074, 8.847, 7.325], [0.058, 5.905, 9.253], [-0.068, 11.825, 9.252], [-2.082, 7.201, 9.346], [2.072, 7.353, 9.491], [0.094, 4.431, 11.254], [-0.108, 10.351, 11.254], [-2.084, 8.478, 11.669], [2.07, 8.882, 11.799], [-4.0, 6.302, 13.1], [-0.172, 6.302, 13.1], [2.068, 7.513, 14.102], [-2.086, 4.816, 14.394], [-0.175, 3.167, 15.218], [0.156, 9.087, 15.217], [-2.087, 6.292, 16.491], [2.067, 6.137, 16.413], [0.141, 7.65, 17.505], [-0.162, 1.729, 17.505], [0.178, 10.663, 17.499], [-0.2, 4.743, 17.498], [2.067, 9.1, 18.581], [-2.087, 9.176, 18.59], [-0.004, 12.098, 19.769], [-0.016, 6.179, 19.768], [-2.087, 7.677, 20.835], [2.067, 7.641, 20.921], [2.067, 4.769, 20.868], [-2.086, 4.638, 20.798]]}}, {"contact_face": "(0001)", "contact_strains_percent": [6.2, -5.5], "area_angstrom2": 98.4, "formula": "As52Ga24In28Rh35Te42", "electron_barrier_eV": 0.1, "hole_barrier_eV": 0.42, "interface_energy_J_per_m2": 0.43, "k_mesh": [4, 2, 1], "largest_force_eV_per_angstrom": 0.108, "relaxation_settled": true, "thickest_mixed_layer_angstrom": 0.0, "contact_atoms": 77, "contact_atoms_over_3.6_angstrom_from_the_semiconductors": 63, "structure_from_the_learned_potential": {"lattice_angstrom": [[4.154, 5.92, 0.0], [-12.462, 5.92, 0.0], [3.969, -5.369, 44.68]], "species": ["Te", "Te", "Te", "Te", "Te", "Te", "Te", "Rh", "Rh", "Rh", "Rh", "Rh", "Rh", "Te", "Te", "Te", "Te", "Te", "Te", "Te", "Rh", "As", "As", "As", "As", "In", "In", "In", "In", "Ga", "Ga", "As", "As", "Ga", "As", "Ga", "As", "As", "As", "As", "As", "In", "In", "In", "In", "Ga", "Ga", "Ga", "Ga", "As", "As", "As", "As", "As", "In", "As", "In", "As", "In", "As", "In", "Ga", "As", "Ga", "As", "Ga", "As", "Ga", "As", "As", "In", "As", "In", "As", "In", "As", "In", "Ga", "As", "Ga", "As", "Ga", "As", "Ga", "As", "As", "In", "As", "In", "As", "In", "As", "In", "Ga", "As", "Ga", "As", "Ga", "As", "Ga", "As", "As", "As", "As", "As", "In", "In", "In", "In", "Ga", "Ga", "Ga", "Ga", "As", "As", "As", "As", "In", "In", "In", "In", "As", "As", "As", "As", "Te", "Te", "Te", "Te", "Te", "Te", "Te", "Rh", "Rh", "Rh", "Rh", "Rh", "Rh", "Rh", "Te", "Te", "Te", "Te", "Te", "Te", "Te", "Rh", "Rh", "Rh", "Rh", "Rh", "Rh", "Rh", "Te", "Te", "Te", "Te", "Te", "Te", "Te", "Rh", "Rh", "Rh", "Rh", "Rh", "Rh", "Rh", "Te", "Te", "Te", "Te", "Te", "Te", "Te", "Rh", "Rh", "Rh", "Rh", "Rh", "Rh", "Rh"], "cartesian_positions_angstrom": [[-1.488, 3.226, -19.096], [-0.876, 7.531, -19.057], [2.034, 4.999, -19.053], [-3.853, 10.07, -19.034], [-4.431, 5.803, -19.012], [-7.412, 8.346, -19.028], [-11.012, 6.626, -18.99], [-9.695, 8.599, -17.648], [-3.063, 7.716, -17.564], [-3.595, 3.592, -17.517], [-6.703, 6.056, -17.54], [-6.096, 10.325, -17.543], [-0.844, 1.03, -17.465], [-8.39, 10.599, -16.353], [-5.932, 3.757, -16.338], [-5.398, 8.038, -16.26], [-2.352, 5.573, -16.208], [-8.95, 6.389, -16.266], [0.666, 2.755, -16.124], [-2.874, 1.648, -15.865], [0.118, 5.269, -15.746], [-8.285, 10.186, -13.574], [-8.338, 4.747, -13.556], [-4.045, 4.902, -13.508], [-0.007, 4.614, -13.44], [-6.006, 8.825, -13.443], [-10.518, 8.774, -13.451], [-2.175, 3.102, -13.371], [-6.151, 3.423, -13.286], [-8.331, 11.712, -11.501], [-0.01, 6.01, -11.413], [-2.035, 7.405, -11.484], [-2.04, 1.321, -11.474], [-8.311, 5.837, -11.389], [-10.424, 7.153, -11.439], [-4.074, 5.969, -11.337], [-6.218, 7.222, -11.405], [-0.006, 4.58, -9.376], [-8.34, 10.426, -9.376], [-4.089, 4.58, -9.3], [-8.305, 4.553, -9.291], [-10.434, 8.843, -9.393], [-2.045, 2.934, -9.368], [-6.23, 8.873, -9.361], [-2.035, 8.933, -9.34], [-8.316, 11.818, -7.285], [0.006, 5.917, -7.27], [-8.312, 5.936, -7.247], [-4.134, 5.94, -7.241], [-2.069, 1.357, -7.277], [-10.404, 7.282, -7.284], [-2.056, 7.301, -7.282], [-6.226, 7.286, -7.272], [-8.308, 4.557, -5.193], [-6.231, 8.88, -5.193], [-4.154, 4.557, -5.193], [-6.231, 2.96, -5.193], [-8.308, 10.478, -5.193], [-10.385, 8.88, -5.193], [0.0, 4.557, -5.193], [-2.077, 2.96, -5.193], [-8.308, 5.92, -3.116], [-6.231, 7.283, -3.116], [-4.154, 5.92, -3.116], [-2.077, 7.283, -3.116], [-12.462, 5.92, -3.116], [-10.385, 7.283, -3.116], [0.0, 5.92, -3.116], [-2.077, 1.363, -3.116], [-8.308, 4.557, -1.038], [-6.231, 8.88, -1.038], [-4.154, 4.557, -1.038], [-6.231, 2.96, -1.038], [-8.308, 10.478, -1.038], [-10.385, 8.88, -1.038], [0.0, 4.557, -1.038], [-2.077, 2.96, -1.038], [-8.308, 5.92, 1.038], [-6.231, 7.283, 1.038], [-4.154, 5.92, 1.038], [-2.077, 7.283, 1.038], [-12.462, 5.92, 1.038], [-10.385, 7.283, 1.038], [0.0, 5.92, 1.038], [-2.077, 1.363, 1.038], [-8.308, 4.557, 3.116], [-6.231, 8.88, 3.116], [-4.154, 4.557, 3.116], [-2.077, 8.88, 3.116], [-8.308, 10.478, 3.116], [-10.385, 8.88, 3.116], [0.0, 4.557, 3.116], [-2.077, 2.96, 3.116], [-8.308, 5.92, 5.193], [-6.231, 7.283, 5.193], [-4.154, 5.92, 5.193], [-2.077, 7.283, 5.193], [-12.462, 5.92, 5.193], [-10.385, 7.283, 5.193], [0.0, 5.92, 5.193], [-2.077, 1.363, 5.193], [-8.283, 4.541, 7.229], [-8.333, 10.486, 7.243], [-4.168, 4.555, 7.252], [-0.02, 4.54, 7.3], [-6.238, 8.9, 7.259], [-10.399, 8.868, 7.294], [-2.063, 8.839, 7.298], [-2.107, 2.933, 7.31], [-8.277, 5.895, 9.288], [-8.356, 11.804, 9.335], [-4.204, 5.889, 9.33], [0.003, 5.854, 9.424], [-10.39, 7.217, 9.347], [-6.234, 7.32, 9.364], [-2.083, 7.199, 9.399], [-2.125, 1.352, 9.447], [-6.22, 9.304, 11.075], [-2.136, 9.105, 11.156], [-2.29, 3.184, 11.328], [-10.199, 8.847, 11.37], [-8.357, 10.672, 11.474], [-8.271, 4.807, 11.474], [-4.276, 4.816, 11.522], [0.034, 4.382, 11.53], [-2.835, 7.365, 14.179], [-9.408, 8.111, 14.231], [3.702, 6.466, 14.299], [-6.412, 5.625, 14.274], [-3.346, 3.028, 14.291], [-5.866, 9.762, 14.321], [0.158, 4.796, 14.355], [-2.118, 5.091, 15.515], [-5.677, 3.367, 15.533], [-8.671, 5.843, 15.557], [0.84, 2.496, 15.599], [-5.076, 7.567, 15.591], [-8.107, 10.117, 15.585], [1.48, 6.756, 15.629], [-3.756, 9.566, 16.998], [-4.372, 5.317, 17.013], [-7.348, 7.827, 17.019], [-10.93, 6.141, 17.041], [-0.835, 7.02, 17.035], [-1.4, 2.804, 17.046], [2.143, 4.468, 17.107], [-5.706, 3.348, 18.486], [-2.135, 5.035, 18.476], [-8.652, 5.855, 18.483], [-5.123, 7.532, 18.499], [0.821, 2.463, 18.518], [-8.06, 10.094, 18.508], [1.409, 6.691, 18.519], [-3.45, 3.036, 19.895], [0.103, 4.716, 19.913], [-6.417, 5.573, 19.912], [-2.861, 7.267, 19.9], [-9.373, 8.087, 19.914], [-5.811, 9.79, 19.901], [3.672, 6.405, 19.921], [-5.69, 3.309, 21.344], [-2.13, 4.986, 21.346], [-8.659, 5.827, 21.372], [-5.101, 7.546, 21.352], [0.842, 2.44, 21.359], [-8.055, 10.058, 21.352], [1.422, 6.676, 21.355], [-0.822, 6.976, 22.793], [-1.41, 2.745, 22.785], [-3.787, 9.514, 22.792], [-4.374, 5.279, 22.779], [-10.9, 6.12, 22.805], [-7.366, 7.789, 22.804], [2.143, 4.44, 22.772], [-5.657, 3.356, 24.174], [-2.122, 5.012, 24.199], [-8.7, 5.806, 24.325], [-5.132, 7.456, 24.23], [0.864, 2.504, 24.199], [-8.098, 10.03, 24.212], [1.431, 6.686, 24.206]]}, "structure_relaxed_in_r2scan": {"lattice_angstrom": [[4.154, 5.92, 0.0], [-12.462, 5.92, 0.0], [3.957, -5.405, 44.642]], "species": ["Te", "Te", "Te", "Te", "Te", "Te", "Te", "Rh", "Rh", "Rh", "Rh", "Rh", "Rh", "Te", "Te", "Te", "Te", "Te", "Te", "Te", "Rh", "As", "As", "As", "As", "In", "In", "In", "In", "Ga", "Ga", "As", "As", "Ga", "As", "Ga", "As", "As", "As", "As", "As", "In", "In", "In", "In", "Ga", "Ga", "Ga", "Ga", "As", "As", "As", "As", "As", "In", "As", "In", "As", "In", "As", "In", "Ga", "As", "Ga", "As", "Ga", "As", "Ga", "As", "As", "In", "As", "In", "As", "In", "As", "In", "Ga", "As", "Ga", "As", "Ga", "As", "Ga", "As", "As", "In", "As", "In", "As", "In", "As", "In", "Ga", "As", "Ga", "As", "Ga", "As", "Ga", "As", "As", "As", "As", "As", "In", "In", "In", "In", "Ga", "Ga", "Ga", "Ga", "As", "As", "As", "As", "In", "In", "In", "In", "As", "As", "As", "As", "Te", "Te", "Te", "Te", "Te", "Te", "Te", "Rh", "Rh", "Rh", "Rh", "Rh", "Rh", "Rh", "Te", "Te", "Te", "Te", "Te", "Te", "Te", "Rh", "Rh", "Rh", "Rh", "Rh", "Rh", "Rh", "Te", "Te", "Te", "Te", "Te", "Te", "Te", "Rh", "Rh", "Rh", "Rh", "Rh", "Rh", "Rh", "Te", "Te", "Te", "Te", "Te", "Te", "Te", "Rh", "Rh", "Rh", "Rh", "Rh", "Rh", "Rh"], "cartesian_positions_angstrom": [[-1.452, 3.28, -19.079], [-0.829, 7.572, -19.033], [2.029, 5.048, -19.01], [-3.845, 10.078, -18.994], [-4.428, 5.822, -18.993], [-7.411, 8.356, -18.971], [-11.016, 6.629, -18.96], [-9.708, 8.62, -17.695], [-3.052, 7.757, -17.627], [-3.596, 3.616, -17.564], [-6.698, 6.073, -17.582], [-6.106, 10.302, -17.572], [-0.81, 1.034, -17.528], [-8.41, 10.601, -16.358], [-5.922, 3.777, -16.352], [-5.387, 8.031, -16.265], [-2.31, 5.587, -16.284], [-8.973, 6.395, -16.284], [0.676, 2.752, -16.115], [-2.871, 1.646, -15.917], [0.129, 5.255, -15.701], [-8.297, 10.223, -13.55], [-8.324, 4.745, -13.556], [-4.095, 4.895, -13.514], [-0.019, 4.597, -13.393], [-6.026, 8.852, -13.445], [-10.51, 8.794, -13.422], [-2.209, 3.107, -13.418], [-6.162, 3.377, -13.248], [-8.346, 11.732, -11.488], [-0.01, 6.004, -11.388], [-2.058, 7.359, -11.46], [-2.054, 1.345, -11.481], [-8.302, 5.842, -11.392], [-10.419, 7.146, -11.42], [-4.093, 5.921, -11.332], [-6.213, 7.222, -11.41], [0.003, 4.576, -9.358], [-8.336, 10.431, -9.371], [-4.101, 4.564, -9.285], [-8.302, 4.549, -9.295], [-10.428, 8.84, -9.389], [-2.046, 2.936, -9.371], [-6.23, 8.872, -9.373], [-2.043, 8.912, -9.345], [-8.319, 11.819, -7.284], [0.002, 5.916, -7.267], [-8.31, 5.927, -7.252], [-4.139, 5.932, -7.242], [-2.071, 1.357, -7.277], [-10.4, 7.277, -7.28], [-2.062, 7.294, -7.276], [-6.228, 7.287, -7.277], [-8.308, 4.557, -5.193], [-6.231, 8.88, -5.193], [-4.154, 4.557, -5.193], [-6.231, 2.96, -5.193], [-8.308, 10.478, -5.193], [-10.385, 8.88, -5.193], [0.0, 4.557, -5.193], [-2.077, 2.96, -5.193], [-8.308, 5.92, -3.116], [-6.231, 7.283, -3.116], [-4.154, 5.92, -3.116], [-2.077, 7.283, -3.116], [-12.462, 5.92, -3.116], [-10.385, 7.283, -3.116], [0.0, 5.92, -3.116], [-2.077, 1.363, -3.116], [-8.308, 4.557, -1.038], [-6.231, 8.88, -1.038], [-4.154, 4.557, -1.038], [-6.231, 2.96, -1.038], [-8.308, 10.478, -1.038], [-10.385, 8.88, -1.038], [0.0, 4.557, -1.038], [-2.077, 2.96, -1.038], [-8.308, 5.92, 1.038], [-6.231, 7.283, 1.038], [-4.154, 5.92, 1.038], [-2.077, 7.283, 1.038], [-12.462, 5.92, 1.038], [-10.385, 7.283, 1.038], [0.0, 5.92, 1.038], [-2.077, 1.363, 1.038], [-8.308, 4.557, 3.116], [-6.231, 8.88, 3.116], [-4.154, 4.557, 3.116], [-2.077, 8.88, 3.116], [-8.308, 10.478, 3.116], [-10.385, 8.88, 3.116], [0.0, 4.557, 3.116], [-2.077, 2.96, 3.116], [-8.308, 5.92, 5.193], [-6.231, 7.283, 5.193], [-4.154, 5.92, 5.193], [-2.077, 7.283, 5.193], [-12.462, 5.92, 5.193], [-10.385, 7.283, 5.193], [0.0, 5.92, 5.193], [-2.077, 1.363, 5.193], [-8.285, 4.545, 7.23], [-8.322, 10.491, 7.243], [-4.16, 4.554, 7.25], [-0.012, 4.544, 7.288], [-6.235, 8.9, 7.259], [-10.39, 8.871, 7.296], [-2.063, 8.842, 7.297], [-2.098, 2.931, 7.314], [-8.276, 5.896, 9.291], [-8.332, 11.804, 9.34], [-4.201, 5.888, 9.332], [0.003, 5.86, 9.406], [-10.377, 7.231, 9.355], [-6.232, 7.305, 9.344], [-2.084, 7.211, 9.392], [-2.108, 1.34, 9.433], [-6.205, 9.27, 11.069], [-2.115, 9.13, 11.148], [-2.25, 3.173, 11.323], [-10.221, 8.922, 11.351], [-8.32, 10.676, 11.478], [-8.272, 4.802, 11.466], [-4.241, 4.805, 11.513], [0.03, 4.448, 11.501], [-2.828, 7.342, 14.211], [-9.415, 8.111, 14.252], [3.69, 6.472, 14.343], [-6.407, 5.621, 14.314], [-3.322, 3.013, 14.309], [-5.866, 9.758, 14.345], [0.178, 4.795, 14.401], [-2.11, 5.089, 15.572], [-5.682, 3.353, 15.57], [-8.681, 5.84, 15.608], [0.834, 2.491, 15.66], [-5.081, 7.556, 15.632], [-8.112, 10.104, 15.623], [1.483, 6.765, 15.707], [-3.758, 9.559, 16.959], [-4.383, 5.31, 17.003], [-7.365, 7.823, 16.998], [-10.942, 6.13, 17.021], [-0.847, 7.024, 17.026], [-1.403, 2.812, 17.049], [2.13, 4.465, 17.088], [-5.739, 3.334, 18.494], [-2.126, 5.031, 18.495], [-8.649, 5.825, 18.494], [-5.154, 7.479, 18.504], [0.813, 2.434, 18.533], [-8.07, 10.074, 18.507], [1.409, 6.673, 18.55], [-3.46, 3.026, 19.898], [0.102, 4.708, 19.914], [-6.433, 5.557, 19.912], [-2.88, 7.261, 19.898], [-9.382, 8.072, 19.908], [-5.82, 9.771, 19.89], [3.666, 6.395, 19.91], [-5.716, 3.312, 21.323], [-2.102, 4.979, 21.351], [-8.676, 5.828, 21.339], [-5.148, 7.526, 21.322], [0.84, 2.436, 21.348], [-8.072, 10.036, 21.33], [1.426, 6.712, 21.359], [-0.826, 6.993, 22.777], [-1.406, 2.756, 22.781], [-3.771, 9.523, 22.801], [-4.368, 5.297, 22.742], [-10.91, 6.122, 22.791], [-7.371, 7.794, 22.794], [2.147, 4.451, 22.747], [-5.607, 3.443, 24.134], [-2.11, 5.041, 24.162], [-8.686, 5.834, 24.252], [-5.121, 7.445, 24.169], [0.891, 2.55, 24.138], [-8.107, 10.04, 24.152], [1.432, 6.712, 24.16]]}}, {"contact_face": "(10-10)", "contact_strains_percent": [4.0, 3.0], "area_angstrom2": 73.8, "formula": "As39Ga19In22Rh31Te24", "electron_barrier_eV": -0.07, "hole_barrier_eV": 0.59, "interface_energy_J_per_m2": 0.53, "k_mesh": [4, 4, 1], "largest_force_eV_per_angstrom": 0.077, "relaxation_settled": true, "thickest_mixed_layer_angstrom": 1.7, "contact_atoms": 55, "contact_atoms_over_3.6_angstrom_from_the_semiconductors": 33, "structure_from_the_learned_potential": {"lattice_angstrom": [[4.154, 5.92, 0.0], [-8.308, 5.92, 0.0], [-1.165, 0.993, 42.381]], "species": ["Te", "Te", "Te", "Te", "Te", "Te", "Rh", "Rh", "Rh", "Rh", "Rh", "Rh", "Ga", "As", "In", "As", "In", "In", "Rh", "As", "As", "Ga", "Ga", "As", "As", "Ga", "As", "As", "As", "In", "In", "In", "Ga", "Ga", "Ga", "As", "As", "As", "As", "In", "As", "In", "As", "In", "Ga", "As", "Ga", "As", "Ga", "As", "As", "In", "As", "In", "As", "In", "Ga", "As", "Ga", "As", "Ga", "As", "As", "In", "As", "In", "As", "In", "Ga", "As", "Ga", "As", "Ga", "As", "As", "As", "As", "In", "In", "In", "Ga", "Ga", "As", "Ga", "As", "As", "In", "Rh", "As", "In", "As", "In", "As", "In", "Rh", "Rh", "Rh", "Rh", "Rh", "Te", "Te", "Te", "Te", "Te", "Te", "Rh", "Rh", "Rh", "Rh", "Rh", "Rh", "Te", "Te", "Te", "Te", "Te", "Te", "Rh", "Rh", "Rh", "Rh", "Rh", "Rh", "Te", "Te", "Te", "Te", "Te", "Te", "Rh", "Rh", "Rh", "Rh", "Rh", "Rh"], "cartesian_positions_angstrom": [[-4.386, 7.916, -17.984], [2.638, 5.96, -17.832], [-2.938, 4.062, -17.793], [0.476, 2.949, -16.719], [-6.456, 4.922, -16.684], [-0.623, 7.024, -16.57], [-2.896, 8.076, -15.786], [-5.66, 7.439, -15.722], [1.341, 5.387, -15.533], [-4.39, 3.727, -15.481], [-1.639, 4.632, -15.409], [-0.073, 0.465, -15.343], [-4.968, 9.73, -15.037], [-3.575, 5.996, -14.728], [-2.228, 2.037, -14.458], [-0.003, 4.694, -13.613], [1.077, 2.259, -13.595], [-1.786, 8.908, -13.422], [-5.457, 5.638, -13.348], [-3.758, 10.953, -13.304], [1.963, 7.442, -11.646], [-4.056, 5.821, -11.425], [0.032, 5.937, -11.419], [-6.316, 7.178, -11.385], [-2.048, 7.267, -11.401], [3.915, 6.047, -11.178], [0.009, 4.529, -9.381], [-4.126, 4.575, -9.318], [-4.165, 10.475, -9.268], [-2.087, 2.947, -9.437], [-2.051, 8.908, -9.355], [-6.203, 8.884, -9.327], [0.008, 5.905, -7.285], [-4.137, 5.939, -7.247], [-4.177, 11.856, -7.229], [2.068, 7.304, -7.31], [-2.062, 7.296, -7.281], [-6.234, 7.268, -7.27], [-4.154, 4.557, -5.193], [-2.077, 8.88, -5.193], [-4.154, 10.478, -5.193], [-6.231, 8.88, -5.193], [0.0, 4.557, -5.193], [-2.077, 2.96, -5.193], [-4.154, 5.92, -3.116], [-2.077, 7.283, -3.116], [-8.308, 5.92, -3.116], [-6.231, 7.283, -3.116], [0.0, 5.92, -3.116], [2.077, 7.283, -3.116], [-4.154, 4.557, -1.038], [-2.077, 8.88, -1.038], [-4.154, 10.478, -1.038], [-6.231, 8.88, -1.038], [0.0, 4.557, -1.038], [-2.077, 2.96, -1.038], [-4.154, 5.92, 1.038], [-2.077, 7.283, 1.038], [-8.308, 5.92, 1.038], [-6.231, 7.283, 1.038], [0.0, 5.92, 1.038], [2.077, 7.283, 1.038], [-4.154, 4.557, 3.116], [-2.077, 8.88, 3.116], [-4.154, 10.478, 3.116], [-6.231, 8.88, 3.116], [0.0, 4.557, 3.116], [-2.077, 2.96, 3.116], [-4.154, 5.92, 5.193], [-2.077, 7.283, 5.193], [-8.308, 5.92, 5.193], [-6.231, 7.283, 5.193], [0.0, 5.92, 5.193], [2.077, 7.283, 5.193], [-0.062, 4.496, 7.244], [-4.118, 10.47, 7.242], [-4.121, 4.606, 7.309], [-6.229, 8.913, 7.25], [-2.027, 8.904, 7.271], [-2.105, 2.905, 7.291], [-0.299, 5.8, 9.3], [-4.114, 6.138, 9.284], [1.952, 6.934, 9.253], [-3.973, 11.729, 9.341], [-6.231, 7.388, 9.356], [-2.073, 7.507, 9.48], [0.768, 8.45, 10.966], [2.932, 5.71, 11.294], [-3.904, 4.997, 11.462], [-6.175, 9.032, 11.467], [-0.2, 4.946, 11.672], [-2.002, 8.068, 12.264], [-7.48, 5.669, 12.418], [-0.929, 2.205, 12.751], [0.708, 6.779, 13.03], [-2.192, 5.528, 13.105], [-5.538, 4.656, 13.261], [-4.279, 9.576, 13.336], [-6.735, 7.536, 13.647], [-4.312, 6.976, 14.324], [-3.548, 3.107, 14.473], [2.09, 4.996, 14.525], [-1.243, 5.942, 15.605], [-2.729, 9.989, 15.614], [0.035, 2.015, 15.722], [0.726, 4.4, 16.746], [-0.678, 8.412, 16.713], [-6.148, 6.518, 16.594], [3.473, 5.566, 16.701], [-2.094, 3.583, 16.7], [-3.349, 7.363, 16.752], [-5.468, 8.914, 17.782], [1.398, 6.97, 17.804], [-4.14, 4.991, 17.78], [-7.525, 6.008, 18.96], [-0.706, 3.996, 19.004], [-2.042, 7.934, 19.022], [0.002, 6.453, 20.09], [-5.503, 4.499, 20.066], [1.437, 2.513, 20.047], [-1.375, 1.555, 20.065], [-2.769, 5.499, 20.108], [-4.092, 9.412, 20.096], [2.117, 4.994, 21.115], [-3.454, 3.008, 21.155], [-4.786, 6.984, 21.192], [0.021, 2.028, 22.323], [-1.364, 5.987, 22.388], [-2.721, 9.923, 22.368], [-0.635, 8.434, 23.451], [-6.202, 6.476, 23.438], [0.703, 4.5, 23.38], [-2.064, 3.515, 23.419], [-3.395, 7.515, 23.55], [3.484, 5.453, 23.408]]}, "structure_relaxed_in_r2scan": {"lattice_angstrom": [[4.154, 5.92, 0.0], [-8.308, 5.92, 0.0], [-1.186, 0.98, 42.339]], "species": ["Te", "Te", "Te", "Te", "Te", "Te", "Rh", "Rh", "Rh", "Rh", "Rh", "Rh", "Ga", "As", "In", "As", "In", "In", "Rh", "As", "As", "Ga", "Ga", "As", "As", "Ga", "As", "As", "As", "In", "In", "In", "Ga", "Ga", "Ga", "As", "As", "As", "As", "In", "As", "In", "As", "In", "Ga", "As", "Ga", "As", "Ga", "As", "As", "In", "As", "In", "As", "In", "Ga", "As", "Ga", "As", "Ga", "As", "As", "In", "As", "In", "As", "In", "Ga", "As", "Ga", "As", "Ga", "As", "As", "As", "As", "In", "In", "In", "Ga", "Ga", "As", "Ga", "As", "As", "In", "Rh", "As", "In", "As", "In", "As", "In", "Rh", "Rh", "Rh", "Rh", "Rh", "Te", "Te", "Te", "Te", "Te", "Te", "Rh", "Rh", "Rh", "Rh", "Rh", "Rh", "Te", "Te", "Te", "Te", "Te", "Te", "Rh", "Rh", "Rh", "Rh", "Rh", "Rh", "Te", "Te", "Te", "Te", "Te", "Te", "Rh", "Rh", "Rh", "Rh", "Rh", "Rh"], "cartesian_positions_angstrom": [[-4.354, 7.908, -17.972], [2.681, 5.938, -17.804], [-2.918, 4.064, -17.76], [0.477, 2.968, -16.701], [-6.481, 4.874, -16.656], [-0.532, 7.031, -16.516], [-2.864, 8.022, -15.812], [-5.656, 7.4, -15.766], [1.394, 5.269, -15.541], [-4.386, 3.707, -15.458], [-1.689, 4.736, -15.431], [-0.07, 0.448, -15.359], [-4.893, 9.662, -15.023], [-3.626, 5.995, -14.705], [-2.172, 2.064, -14.452], [-0.021, 4.639, -13.617], [1.112, 2.212, -13.61], [-1.814, 8.886, -13.438], [-5.485, 5.611, -13.349], [-3.775, 10.928, -13.278], [1.959, 7.445, -11.633], [-4.108, 5.837, -11.411], [0.036, 5.92, -11.447], [-6.311, 7.216, -11.335], [-2.063, 7.244, -11.417], [3.939, 6.065, -11.169], [-0.012, 4.556, -9.372], [-4.146, 4.573, -9.298], [-4.163, 10.483, -9.254], [-2.101, 2.954, -9.436], [-2.064, 8.898, -9.376], [-6.223, 8.924, -9.313], [0.001, 5.915, -7.283], [-4.148, 5.944, -7.245], [-4.173, 11.862, -7.224], [2.069, 7.306, -7.308], [-2.072, 7.301, -7.284], [-6.238, 7.283, -7.27], [-4.154, 4.557, -5.193], [-2.077, 8.88, -5.193], [-4.154, 10.478, -5.193], [-6.231, 8.88, -5.193], [0.0, 4.557, -5.193], [-2.077, 2.96, -5.193], [-4.154, 5.92, -3.116], [-2.077, 7.283, -3.116], [-8.308, 5.92, -3.116], [-6.231, 7.283, -3.116], [0.0, 5.92, -3.116], [2.077, 7.283, -3.116], [-4.154, 4.557, -1.038], [-2.077, 8.88, -1.038], [-4.154, 10.478, -1.038], [-6.231, 8.88, -1.038], [0.0, 4.557, -1.038], [-2.077, 2.96, -1.038], [-4.154, 5.92, 1.038], [-2.077, 7.283, 1.038], [-8.308, 5.92, 1.038], [-6.231, 7.283, 1.038], [0.0, 5.92, 1.038], [2.077, 7.283, 1.038], [-4.154, 4.557, 3.116], [-2.077, 8.88, 3.116], [-4.154, 10.478, 3.116], [-6.231, 8.88, 3.116], [0.0, 4.557, 3.116], [-2.077, 2.96, 3.116], [-4.154, 5.92, 5.193], [-2.077, 7.283, 5.193], [-8.308, 5.92, 5.193], [-6.231, 7.283, 5.193], [0.0, 5.92, 5.193], [2.077, 7.283, 5.193], [-0.058, 4.507, 7.23], [-4.124, 10.474, 7.233], [-4.125, 4.631, 7.305], [-6.23, 8.91, 7.255], [-2.025, 8.915, 7.267], [-2.112, 2.929, 7.273], [-0.286, 5.81, 9.301], [-4.121, 6.152, 9.301], [1.954, 6.98, 9.196], [-4.003, 11.772, 9.324], [-6.237, 7.413, 9.379], [-2.07, 7.527, 9.479], [0.735, 8.409, 10.97], [2.941, 5.766, 11.294], [-3.916, 4.98, 11.452], [-6.164, 9.087, 11.486], [-0.177, 4.924, 11.646], [-2.015, 8.056, 12.296], [-7.522, 5.648, 12.477], [-0.946, 2.238, 12.755], [0.713, 6.758, 13.038], [-2.223, 5.504, 13.133], [-5.546, 4.667, 13.274], [-4.278, 9.544, 13.363], [-6.764, 7.541, 13.645], [-4.319, 6.966, 14.338], [-3.56, 3.075, 14.488], [2.065, 4.971, 14.569], [-1.233, 5.889, 15.614], [-2.714, 9.978, 15.632], [0.028, 1.985, 15.746], [0.752, 4.366, 16.796], [-0.706, 8.459, 16.748], [-6.147, 6.534, 16.603], [3.495, 5.517, 16.737], [-2.105, 3.578, 16.702], [-3.318, 7.242, 16.748], [-5.445, 8.894, 17.802], [1.385, 6.931, 17.83], [-4.131, 4.947, 17.786], [-7.504, 5.989, 18.973], [-0.693, 3.956, 19.02], [-2.054, 7.88, 19.016], [-0.027, 6.406, 20.088], [-5.478, 4.473, 20.045], [1.451, 2.489, 20.049], [-1.387, 1.539, 20.057], [-2.77, 5.448, 20.107], [-4.048, 9.343, 20.116], [2.138, 4.964, 21.102], [-3.459, 2.961, 21.153], [-4.782, 6.949, 21.189], [0.026, 2.017, 22.312], [-1.344, 5.957, 22.399], [-2.683, 9.886, 22.359], [-0.608, 8.342, 23.44], [-6.204, 6.487, 23.398], [0.731, 4.434, 23.392], [-2.077, 3.535, 23.402], [-3.428, 7.501, 23.5], [3.538, 5.422, 23.364]]}}], "notes_on_the_results": {"notes": ["at electron barriers under 0.17 eV the Fermi level is inside r²SCAN's own conduction band, whose electrons may hold the barrier up", "in 1 of its 3 cells the two crystals have mixed, so the interface isn't abrupt: the barrier there is that of the mixed layer found, and not of the contact's own crystal and face, and the interface energy includes the heat of that reaction, as far as this thin cell and short search let it go", "the search could add or remove atoms at the chemical potentials given, as if from a reservoir, and the interface energy includes what that gained; had the two crystals been their only source, with pure elements left over or the alloy's proportions shifted, the same cells would give 0.59 J/m², or less if those elements reacted in turn", "the calculated gap is 0.2 to 0.4 eV narrower than the measured one"]}, "run_times": ["structure search with the learned potential PET-MAD, 3 runs (80 to 181 atoms): 463 to 717 s each on 16 vCPUs (AMD EPYC, Intel Xeon).", "r²SCAN relaxation in our DFT code, 2 runs (80 to 135 atoms): 93 to 321 s each on 16 vCPUs (AMD EPYC).", "r²SCAN single point in our DFT code (80 atoms): 331 s on 16 vCPUs (AMD EPYC).", "r²SCAN relaxation in our DFT code (181 atoms): 224 s on 60 vCPUs (AMD EPYC).", "r²SCAN single point in our DFT code, 2 runs (135 to 181 atoms): 197 to 245 s each on 60 vCPUs (AMD EPYC, Intel Xeon)."]}